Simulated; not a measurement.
{"formula": "SrRhZn3", "space_group": "P4/nmm", "property": "optical response and colour of a metal", "method": {"name": "r²SCAN", "program": "dft", "known_error": "In our tests on 21 metals, its reflectance near 633 nm missed the measured one by 4 percentage points in the median, but by 19 to 28 in copper, TiN and AuAl₂, and in an earlier test by 38 in VN."}, "notes": ["The spectrum is that of independent particles, without local fields or spin–orbit coupling. The free electrons' damping isn't calculated, but taken as 0.1 eV. The transitions between bands are smeared by 0.1 eV, and their lifetimes, which would smooth peaks and dips, are left out.", "A reflectance is a flat surface's at normal incidence, and the colour is that of its mirror reflection in daylight. They and ε are means over polarisations. The film is free-standing and has that mean ε, and the sunlight is AM1.5G. The sphere is far smaller than the wavelength, and a value for a range is a mean over photon energy. The dip is the lowest clear local minimum from 390 to 750 nm, and its place is only rough.", "The lowest plasmon is taken as the first energy at which ε₁ rises through zero with an ε₂ under 2, or under 5 if that zero is sharp. The strongest peak of energy loss can lie far higher. Over 8 eV ε₁ often grazes zero, so the plasmon can be many eV wide, and another zero could have counted. Its energy hasn't been tested against measurement."], "structure": {"origin_choice": 2, "cell": {"a": 6.386, "c": 5.05}, "sites": [["Sr", "2a", 0.75, 0.25, 0], ["Rh", "2c", 0.25, 0.25, 0.3121], ["Zn", "2c", 0.25, 0.25, 0.8219], ["Zn", "4e", 0, 0, 0.5]], "relaxed_in": "r²SCAN", "starting_structure": "a calculated one from the Open Quantum Materials Database"}, "values": {"unscreened_plasma_energy_of_free_electrons_eV": 4.23, "least_unscreened_plasma_energy_over_polarisations_eV": 4.05, "polarisation_of_plasmon_and_onset": "none, as they are those of the mean ε", "lowest_plasmon_eV": 11.74, "interband_onset_eV": null, "reflectance_percent": {"450 nm": 50, "550 nm": 61, "633 nm": 60, "650 nm": 60}, "permittivity_at_633_nm": {"ε1": -3.4, "ε2": 23}, "dip_in_reflectance": {"wavelength_nm": 400, "reflectance_percent": 39}, "interband_ε2": {"0.5 eV": 17, "0.75 eV": 9.9, "1 eV": 14, "1.25 eV": 24, "1.5 eV": 23, "2 eV": 22, "3 eV": 6.5, "5 eV": 5.5}, "plasmonic_quality_−ε1/ε2_at_633_nm": 0.15, "colour_CIELAB": {"L*": 82, "a*": -2, "b*": 10, "C*": 10}, "sunlight_absorbed_by_an_opaque_piece_percent": 43, "daylight_through_a_10_nm_film_percent": 26, "width_of_hyperbolic_range_eV": 0.0, "absorption_of_a_small_sphere_in_water_um2_per_um3": {"400 to 700 nm": 23, "700 to 1350 nm": 5.6}, "mean_interband_ε2_from_800_to_2500_nm": 17}, "ground_state": {"method": "r²SCAN", "program": "dft", "energy_above_hull_meV_per_atom": 4, "magnetic_order": "none"}, "notes_on_the_results": {"notes": ["The free electrons' plasma energy is 4.23 eV (4.3 across c and 4.1 along c). The mean ε₁ first rises through zero at 0.90 eV, but with an ε₂ of 12 that is too damped to count as a plasmon. The lowest zero that is sharp, or has little loss, is the plasmon at 11.74 eV.", "Up to 8 eV, the mean ε₂ of the transitions between bands has local peaks of 25 at 1.4 eV and 11 at 3.3 eV. It is already over 1 at 0.3 eV, the lowest energy that is looked at, so no onset is given. A clear window, in which it stays under 1 just above the plasmon, is looked for only where the plasmon lies under 5 eV.", "At 633 nm, by axis, ε is −6.5 + 16i across c and 2.7 + 36i along c.", "Between 0.5 and 5 eV, a small sphere of it in water absorbs with its most prominent peak at 3.85 eV, where its cross-section for each volume is 84 μm² per μm³ and ε is −3.0 + 3.0i for the polarisation that absorbs most. The sphere's plasmon needs ε₁ near −3.5 and a small ε₂.", "From 4.29 eV to 4.93 eV, ε₁ is negative for one polarisation and positive for another, and that is the widest of several such stretches. But to count as hyperbolic it has to be larger in size than ε₂ in both, and no such range is 0.05 eV wide. Within that stretch it comes nearest at 4.52 eV, where ε is −1.4 + 5.7i across c and 1.0 + 4.4i along c."]}, "run_times": {"this_property": ["r²SCAN single point with independent-particle optics (10 atoms, 300 k-points, 80 empty bands): 17 min on 4 vCPUs (AMD EPYC)."]}}